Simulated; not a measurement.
{"series": "Core levels after adsorption of SiH2(NMe2)2 on the metals, nitrides and oxides that meet in selective deposition", "what_changes": "the surface", "about": "These values are gathered from the members' own records, and the series may have further members that aren't given here. A pair of members is compared in the methods that have both. The methods disagree on it if two put it in opposite orders, each by more than any stated margin, and it's otherwise too close to tell if one is within that margin. Signs are counted likewise. A percentage is null where the mean size is within the margin. Agreement between methods doesn't show that they're right.", "quantities": [{"quantity": "Si 2p3/2 binding energy from the Fermi level, in eV", "methods_and_checks": ["Plane-wave PAW DFT in VASP 6.6.1, as the difference of total energies with and without a core hole, corrected on a surface for the hole's periodic images. Each functional takes the same structure, which r²SCAN+rVV10 in our DFT code relaxed, mostly from a learned potential's proposal. Each element's binding energies are tied to one measured line, so the functionals' agreement on their size shows little, and it's their changes between members that test them. The runs have a frozen core, and on our test molecules r²SCAN's 2p shifts of Al, Si, P and S were on average 6 to 7% larger than all-electron PySCF's, by up to 0.6 eV, and some metals' were off by as large a share or more. A small shift whose initial- and final-state parts nearly cancel can be off by a larger one. A member with unlike atoms of an element gives the sort that its note names. Unless the quantity names an element, that atom can be of another element from one member to the next, as the one that binds comes first. Outside metals each face has its own zero, its vacuum level, so a change of binding energy between faces includes that of their potentials, and spectra wouldn't show it as it stands. Members can differ in their site and coverage, and their own records have the known errors."], "members": [{"member": "bare Cu(111)", "note": "2p3/2 of Si in SiH2(NMe2)2, bonded to 2 H and 2 N, and to 2 Cu of the surface; its sort is unchecked against measurements", "r²SCAN": 100.8, "RPBE": 100.8, "PBEsol": 100.75}, {"member": "Ru(0001), with a quarter layer of O in hcp hollows (2×2)", "note": "2p3/2 of Si in SiH2(NMe2)2, bonded to 2 H and 2 N, and to O and Ru of the surface; its sort is unchecked against measurements", "r²SCAN": 100.43, "RPBE": 100.44, "PBEsol": 100.41}, {"member": "bare Mo(110)", "note": "2p3/2 of Si in SiH2(NMe2)2, bonded to 2 H and 2 N, and to 2 Mo of the surface; its sort is unchecked against measurements", "r²SCAN": 100.56, "RPBE": 100.57, "PBEsol": 100.54}], "agreement": {"margin": 0.1, "all methods": {"on_each_member's_sign": {"agree": 3, "disagree": 0}, "on_each_pair's_order": {"agree": 3, "disagree": 0}}, "RPBE against r²SCAN": {"on_each_member's_sign": {"agree": 3, "disagree": 0}, "on_each_pair's_order": {"agree": 3, "disagree": 0}, "mean_difference": 0.00667, "mean_absolute_difference_as_percent_of_the_mean_size": 0.0, "mean_absolute_difference_in_changes_between_members_as_percent_of_their_mean_size": 2.7}, "PBEsol against r²SCAN": {"on_each_member's_sign": {"agree": 3, "disagree": 0}, "on_each_pair's_order": {"agree": 3, "disagree": 0}, "mean_difference": -0.03, "mean_absolute_difference_as_percent_of_the_mean_size": 0.0, "mean_absolute_difference_in_changes_between_members_as_percent_of_their_mean_size": 8.1}}}, {"quantity": "shift from free SiH2(NMe2)2's Si bonded to 2 H and 2 N, in eV", "methods_and_checks": ["Plane-wave PAW DFT in VASP 6.6.1, as the difference of total energies with and without a core hole, corrected on a surface for the hole's periodic images. Each functional takes the same structure, which r²SCAN+rVV10 in our DFT code relaxed, mostly from a learned potential's proposal. Each element's binding energies are tied to one measured line, so the functionals' agreement on their size shows little, and it's their changes between members that test them. The runs have a frozen core, and on our test molecules r²SCAN's 2p shifts of Al, Si, P and S were on average 6 to 7% larger than all-electron PySCF's, by up to 0.6 eV, and some metals' were off by as large a share or more. A small shift whose initial- and final-state parts nearly cancel can be off by a larger one. A member with unlike atoms of an element gives the sort that its note names. Unless the quantity names an element, that atom can be of another element from one member to the next, as the one that binds comes first. Outside metals each face has its own zero, its vacuum level, so a change of binding energy between faces includes that of their potentials, and spectra wouldn't show it as it stands. Members can differ in their site and coverage, and their own records have the known errors."], "members": [{"member": "bare Cu(111)", "note": "2p3/2 of Si in SiH2(NMe2)2, bonded to 2 H and 2 N, and to 2 Cu of the surface; counted from free SiH2(NMe2)2's Si bonded to 2 H and 2 N; its sort is unchecked against measurements", "r²SCAN": -0.68, "RPBE": -0.85, "PBEsol": -0.6}, {"member": "Ru(0001), with a quarter layer of O in hcp hollows (2×2)", "note": "2p3/2 of Si in SiH2(NMe2)2, bonded to 2 H and 2 N, and to O and Ru of the surface; counted from free SiH2(NMe2)2's Si bonded to 2 H and 2 N; its sort is unchecked against measurements", "r²SCAN": -0.7, "RPBE": -0.8, "PBEsol": -0.57}, {"member": "bare Mo(110)", "note": "2p3/2 of Si in SiH2(NMe2)2, bonded to 2 H and 2 N, and to 2 Mo of the surface; counted from free SiH2(NMe2)2's Si bonded to 2 H and 2 N; its sort is unchecked against measurements", "r²SCAN": -1.15, "RPBE": -1.24, "PBEsol": -1.0}, {"member": "hydroxylated monoclinic HfO₂(-111), with 2.3 terminal OH and 2.3 bridging OH per nm²", "note": "2p3/2 of Si in SiH2(NMe2)2, bonded to 2 H and 2 N, and to O of the surface; counted from free SiH2(NMe2)2's Si bonded to 2 H and 2 N; its sort is unchecked against measurements", "r²SCAN": -0.18, "HSE06": -0.1, "PBEsol": -0.27}, {"member": "α-cristobalite SiO₂(101) with 4.9 single silanols per nm²", "note": "2p3/2 of Si in SiH2(NMe2)2 (which has no bond to the surface), bonded to 2 H and 2 N; counted from free SiH2(NMe2)2's Si bonded to 2 H and 2 N; its sort is unchecked against measurements", "r²SCAN": 0.49, "HSE06": 0.5, "PBEsol": 0.46}], "agreement": {"margin": 0.1, "all methods": {"on_each_member's_sign": {"agree": 4, "disagree": 0, "too_close_to_tell": 1}, "on_each_pair's_order": {"agree": 9, "disagree": 0, "too_close_to_tell": 1}}, "PBEsol against r²SCAN": {"on_each_member's_sign": {"agree": 5, "disagree": 0}, "on_each_pair's_order": {"agree": 9, "disagree": 0, "too_close_to_tell": 1}, "mean_difference": 0.048, "mean_absolute_difference_as_percent_of_the_mean_size": 15.0, "mean_absolute_difference_in_changes_between_members_as_percent_of_their_mean_size": 16.8}, "RPBE against r²SCAN": {"on_each_member's_sign": {"agree": 3, "disagree": 0}, "on_each_pair's_order": {"agree": 2, "disagree": 0, "too_close_to_tell": 1}, "mean_difference": -0.12, "mean_absolute_difference_as_percent_of_the_mean_size": 14.2, "mean_absolute_difference_in_changes_between_members_as_percent_of_their_mean_size": 17.0}, "HSE06 against r²SCAN": {"on_each_member's_sign": {"agree": 1, "disagree": 0, "too_close_to_tell": 1}, "on_each_pair's_order": {"agree": 1, "disagree": 0}, "mean_difference": 0.045, "mean_absolute_difference_as_percent_of_the_mean_size": 13.4, "mean_absolute_difference_in_changes_between_members_as_percent_of_their_mean_size": 10.4}}}, {"quantity": "N 1s binding energy from the Fermi level, in eV", "methods_and_checks": ["Plane-wave PAW DFT in VASP 6.6.1, as the difference of total energies with and without a core hole, corrected on a surface for the hole's periodic images. Each functional takes the same structure, which r²SCAN+rVV10 in our DFT code relaxed, mostly from a learned potential's proposal. Each element's binding energies are tied to one measured line, so the functionals' agreement on their size shows little, and it's their changes between members that test them. The runs have a frozen core, and on our test molecules r²SCAN's 2p shifts of Al, Si, P and S were on average 6 to 7% larger than all-electron PySCF's, by up to 0.6 eV, and some metals' were off by as large a share or more. A small shift whose initial- and final-state parts nearly cancel can be off by a larger one. A member with unlike atoms of an element gives the sort that its note names. Unless the quantity names an element, that atom can be of another element from one member to the next, as the one that binds comes first. Outside metals each face has its own zero, its vacuum level, so a change of binding energy between faces includes that of their potentials, and spectra wouldn't show it as it stands. Members can differ in their site and coverage, and their own records have the known errors."], "members": [{"member": "bare Cu(111)", "note": "1s of N in SiH2(NMe2)2, bonded to 2 C and Si, and to Cu of the surface; its sort is unchecked against measurements", "r²SCAN": 398.9, "RPBE": 398.94, "PBEsol": 399.02}, {"member": "Ru(0001), with a quarter layer of O in hcp hollows (2×2)", "note": "1s of N in SiH2(NMe2)2, bonded to 2 C and Si, and to Ru of the surface; its sort is unchecked against measurements", "r²SCAN": 398.01, "RPBE": 398.11, "PBEsol": 398.26}, {"member": "bare Mo(110)", "note": "1s of N in SiH2(NMe2)2, bonded to 2 C and Si, and to Mo of the surface; its sort is unchecked against measurements", "r²SCAN": 398.87, "RPBE": 398.91, "PBEsol": 399.02}], "agreement": {"margin": 0.1, "all methods": {"on_each_member's_sign": {"agree": 3, "disagree": 0}, "on_each_pair's_order": {"agree": 2, "disagree": 0, "too_close_to_tell": 1}}, "RPBE against r²SCAN": {"on_each_member's_sign": {"agree": 3, "disagree": 0}, "on_each_pair's_order": {"agree": 2, "disagree": 0, "too_close_to_tell": 1}, "mean_difference": 0.06, "mean_absolute_difference_as_percent_of_the_mean_size": 0.0, "mean_absolute_difference_in_changes_between_members_as_percent_of_their_mean_size": 6.7}, "PBEsol against r²SCAN": {"on_each_member's_sign": {"agree": 3, "disagree": 0}, "on_each_pair's_order": {"agree": 2, "disagree": 0, "too_close_to_tell": 1}, "mean_difference": 0.173, "mean_absolute_difference_as_percent_of_the_mean_size": 0.0, "mean_absolute_difference_in_changes_between_members_as_percent_of_their_mean_size": 14.6}}}, {"quantity": "shift from free SiH2(NMe2)2's N bonded to 2 C and Si, in eV", "methods_and_checks": ["Plane-wave PAW DFT in VASP 6.6.1, as the difference of total energies with and without a core hole, corrected on a surface for the hole's periodic images. Each functional takes the same structure, which r²SCAN+rVV10 in our DFT code relaxed, mostly from a learned potential's proposal. Each element's binding energies are tied to one measured line, so the functionals' agreement on their size shows little, and it's their changes between members that test them. The runs have a frozen core, and on our test molecules r²SCAN's 2p shifts of Al, Si, P and S were on average 6 to 7% larger than all-electron PySCF's, by up to 0.6 eV, and some metals' were off by as large a share or more. A small shift whose initial- and final-state parts nearly cancel can be off by a larger one. A member with unlike atoms of an element gives the sort that its note names. Unless the quantity names an element, that atom can be of another element from one member to the next, as the one that binds comes first. Outside metals each face has its own zero, its vacuum level, so a change of binding energy between faces includes that of their potentials, and spectra wouldn't show it as it stands. Members can differ in their site and coverage, and their own records have the known errors."], "members": [{"member": "bare Cu(111)", "note": "1s of N in SiH2(NMe2)2, bonded to 2 C and Si, and to Cu of the surface; counted from free SiH2(NMe2)2's N bonded to 2 C and Si; its sort is unchecked against measurements", "r²SCAN": -0.24, "RPBE": -0.39, "PBEsol": -0.21}, {"member": "Ru(0001), with a quarter layer of O in hcp hollows (2×2)", "note": "1s of N in SiH2(NMe2)2, bonded to 2 C and Si, and to Ru of the surface; counted from free SiH2(NMe2)2's N bonded to 2 C and Si; its sort is unchecked against measurements", "r²SCAN": -0.77, "RPBE": -0.81, "PBEsol": -0.59}, {"member": "bare Mo(110)", "note": "1s of N in SiH2(NMe2)2, bonded to 2 C and Si, and to Mo of the surface; counted from free SiH2(NMe2)2's N bonded to 2 C and Si; its sort is unchecked against measurements", "r²SCAN": -0.49, "RPBE": -0.59, "PBEsol": -0.39}, {"member": "hydroxylated monoclinic HfO₂(-111), with 2.3 terminal OH and 2.3 bridging OH per nm²", "note": "1s of N in SiH2(NMe2)2, bonded to 2 C and Si, and to Hf of the surface; counted from free SiH2(NMe2)2's N bonded to 2 C and Si; its sort is unchecked against measurements", "r²SCAN": -0.19, "HSE06": -0.13, "PBEsol": -0.23}, {"member": "α-cristobalite SiO₂(101) with 4.9 single silanols per nm²", "note": "1s of N in SiH2(NMe2)2 (which has no bond to the surface), bonded to 2 C and Si; counted from free SiH2(NMe2)2's N bonded to 2 C and Si; its sort is unchecked against measurements", "r²SCAN": 0.7, "HSE06": 0.69, "PBEsol": 0.67}], "agreement": {"margin": 0.1, "all methods": {"on_each_member's_sign": {"agree": 5, "disagree": 0}, "on_each_pair's_order": {"agree": 9, "disagree": 0, "too_close_to_tell": 1}}, "PBEsol against r²SCAN": {"on_each_member's_sign": {"agree": 5, "disagree": 0}, "on_each_pair's_order": {"agree": 9, "disagree": 0, "too_close_to_tell": 1}, "mean_difference": 0.048, "mean_absolute_difference_as_percent_of_the_mean_size": 15.9, "mean_absolute_difference_in_changes_between_members_as_percent_of_their_mean_size": 17.6}, "RPBE against r²SCAN": {"on_each_member's_sign": {"agree": 3, "disagree": 0}, "on_each_pair's_order": {"agree": 3, "disagree": 0}, "mean_difference": -0.0967, "mean_absolute_difference_as_percent_of_the_mean_size": 19.3, "mean_absolute_difference_in_changes_between_members_as_percent_of_their_mean_size": 20.8}, "HSE06 against r²SCAN": {"on_each_member's_sign": {"agree": 2, "disagree": 0}, "on_each_pair's_order": {"agree": 1, "disagree": 0}, "mean_difference": 0.025, "mean_absolute_difference_as_percent_of_the_mean_size": 7.9, "mean_absolute_difference_in_changes_between_members_as_percent_of_their_mean_size": 7.9}}}, {"quantity": "C 1s binding energy from the Fermi level, in eV", "methods_and_checks": ["Plane-wave PAW DFT in VASP 6.6.1, as the difference of total energies with and without a core hole, corrected on a surface for the hole's periodic images. Each functional takes the same structure, which r²SCAN+rVV10 in our DFT code relaxed, mostly from a learned potential's proposal. Each element's binding energies are tied to one measured line, so the functionals' agreement on their size shows little, and it's their changes between members that test them. The runs have a frozen core, and on our test molecules r²SCAN's 2p shifts of Al, Si, P and S were on average 6 to 7% larger than all-electron PySCF's, by up to 0.6 eV, and some metals' were off by as large a share or more. A small shift whose initial- and final-state parts nearly cancel can be off by a larger one. A member with unlike atoms of an element gives the sort that its note names. Unless the quantity names an element, that atom can be of another element from one member to the next, as the one that binds comes first. Outside metals each face has its own zero, its vacuum level, so a change of binding energy between faces includes that of their potentials, and spectra wouldn't show it as it stands. Members can differ in their site and coverage, and their own records have the known errors."], "members": [{"member": "bare Cu(111)", "note": "1s of C in SiH2(NMe2)2, bonded to 3 H and N; its own record has a doubt; its sort is unchecked against measurements. With a hole in every cell the work function is under 2 eV, so the species probably draws too many electrons.", "r²SCAN": 285.96, "RPBE": 285.97, "PBEsol": 285.86}, {"member": "Ru(0001), with a quarter layer of O in hcp hollows (2×2)", "note": "1s of C in SiH2(NMe2)2, bonded to 3 H and N; the mean of 3 at 284.76 and 1 at 285.11 in r²SCAN; its sort is unchecked against measurements", "r²SCAN": 284.84, "RPBE": 284.87, "PBEsol": 284.83}, {"member": "bare Mo(110)", "note": "1s of C in SiH2(NMe2)2, bonded to 3 H and N; its sort is unchecked against measurements", "r²SCAN": 285.81, "RPBE": 285.81, "PBEsol": 285.73}], "agreement": {"margin": 0.1, "all methods": {"on_each_member's_sign": {"agree": 3, "disagree": 0}, "on_each_pair's_order": {"agree": 3, "disagree": 0}}, "RPBE against r²SCAN": {"on_each_member's_sign": {"agree": 3, "disagree": 0}, "on_each_pair's_order": {"agree": 3, "disagree": 0}, "mean_difference": 0.0133, "mean_absolute_difference_as_percent_of_the_mean_size": 0.0, "mean_absolute_difference_in_changes_between_members_as_percent_of_their_mean_size": 2.7}, "PBEsol against r²SCAN": {"on_each_member's_sign": {"agree": 3, "disagree": 0}, "on_each_pair's_order": {"agree": 3, "disagree": 0}, "mean_difference": -0.0633, "mean_absolute_difference_as_percent_of_the_mean_size": 0.0, "mean_absolute_difference_in_changes_between_members_as_percent_of_their_mean_size": 8.0}}}, {"quantity": "shift from free SiH2(NMe2)2's C bonded to 3 H and N, in eV", "methods_and_checks": ["Plane-wave PAW DFT in VASP 6.6.1, as the difference of total energies with and without a core hole, corrected on a surface for the hole's periodic images. Each functional takes the same structure, which r²SCAN+rVV10 in our DFT code relaxed, mostly from a learned potential's proposal. Each element's binding energies are tied to one measured line, so the functionals' agreement on their size shows little, and it's their changes between members that test them. The runs have a frozen core, and on our test molecules r²SCAN's 2p shifts of Al, Si, P and S were on average 6 to 7% larger than all-electron PySCF's, by up to 0.6 eV, and some metals' were off by as large a share or more. A small shift whose initial- and final-state parts nearly cancel can be off by a larger one. A member with unlike atoms of an element gives the sort that its note names. Unless the quantity names an element, that atom can be of another element from one member to the next, as the one that binds comes first. Outside metals each face has its own zero, its vacuum level, so a change of binding energy between faces includes that of their potentials, and spectra wouldn't show it as it stands. Members can differ in their site and coverage, and their own records have the known errors."], "members": [{"member": "bare Cu(111)", "note": "1s of C in SiH2(NMe2)2, bonded to 3 H and N; counted from free SiH2(NMe2)2's C bonded to 3 H and N; its own record has a doubt; its sort is unchecked against measurements. With a hole in every cell the work function is under 2 eV, so the species probably draws too many electrons.", "r²SCAN": -0.44, "RPBE": -0.6, "PBEsol": -0.45}, {"member": "Ru(0001), with a quarter layer of O in hcp hollows (2×2)", "note": "1s of C in SiH2(NMe2)2, bonded to 3 H and N; the mean of 3 at -1.29 and 1 at -0.93 in r²SCAN; counted from free SiH2(NMe2)2's C bonded to 3 H and N; its sort is unchecked against measurements", "r²SCAN": -1.2, "RPBE": -1.29, "PBEsol": -1.11}, {"member": "bare Mo(110)", "note": "1s of C in SiH2(NMe2)2, bonded to 3 H and N; counted from free SiH2(NMe2)2's C bonded to 3 H and N; its sort is unchecked against measurements", "r²SCAN": -0.81, "RPBE": -0.92, "PBEsol": -0.77}, {"member": "hydroxylated monoclinic HfO₂(-111), with 2.3 terminal OH and 2.3 bridging OH per nm²", "note": "1s of C in SiH2(NMe2)2, bonded to 3 H and N; counted from free SiH2(NMe2)2's C bonded to 3 H and N; its sort is unchecked against measurements", "r²SCAN": -0.79, "HSE06": -0.77, "PBEsol": -0.81}, {"member": "α-cristobalite SiO₂(101) with 4.9 single silanols per nm²", "note": "1s of C in SiH2(NMe2)2 (which has no bond to the surface), bonded to 3 H and N; counted from free SiH2(NMe2)2's C bonded to 3 H and N; its sort is unchecked against measurements", "r²SCAN": 0.4, "HSE06": 0.4, "PBEsol": 0.36}], "agreement": {"margin": 0.1, "all methods": {"on_each_member's_sign": {"agree": 5, "disagree": 0}, "on_each_pair's_order": {"agree": 9, "disagree": 0, "too_close_to_tell": 1}}, "PBEsol against r²SCAN": {"on_each_member's_sign": {"agree": 5, "disagree": 0}, "on_each_pair's_order": {"agree": 9, "disagree": 0, "too_close_to_tell": 1}, "mean_difference": 0.012, "mean_absolute_difference_as_percent_of_the_mean_size": 5.5, "mean_absolute_difference_in_changes_between_members_as_percent_of_their_mean_size": 9.0}, "RPBE against r²SCAN": {"on_each_member's_sign": {"agree": 3, "disagree": 0}, "on_each_pair's_order": {"agree": 3, "disagree": 0}, "mean_difference": -0.12, "mean_absolute_difference_as_percent_of_the_mean_size": 14.7, "mean_absolute_difference_in_changes_between_members_as_percent_of_their_mean_size": 9.2}, "HSE06 against r²SCAN": {"on_each_member's_sign": {"agree": 2, "disagree": 0}, "on_each_pair's_order": {"agree": 1, "disagree": 0}, "mean_difference": 0.01, "mean_absolute_difference_as_percent_of_the_mean_size": 1.7, "mean_absolute_difference_in_changes_between_members_as_percent_of_their_mean_size": 1.7}}}, {"quantity": "shift from the substrate's own line, of a surface atom that the species has changed, in eV", "methods_and_checks": ["Plane-wave PAW DFT in VASP 6.6.1, as the difference of total energies with and without a core hole, corrected on a surface for the hole's periodic images. Each functional takes the same structure, which r²SCAN+rVV10 in our DFT code relaxed, mostly from a learned potential's proposal. Each element's binding energies are tied to one measured line, so the functionals' agreement on their size shows little, and it's their changes between members that test them. The runs have a frozen core, and on our test molecules r²SCAN's 2p shifts of Al, Si, P and S were on average 6 to 7% larger than all-electron PySCF's, by up to 0.6 eV, and some metals' were off by as large a share or more. A small shift whose initial- and final-state parts nearly cancel can be off by a larger one. A member with unlike atoms of an element gives the sort that its note names. Unless the quantity names an element, that atom can be of another element from one member to the next, as the one that binds comes first. Outside metals each face has its own zero, its vacuum level, so a change of binding energy between faces includes that of their potentials, and spectra wouldn't show it as it stands. Members can differ in their site and coverage, and their own records have the known errors."], "members": [{"member": "bare Cu(111)", "note": "2p3/2 of surface Cu bonded to 9 Cu, and to N of the species; its sort is unchecked against measurements", "r²SCAN": -0.22, "RPBE": -0.22, "PBEsol": -0.22}, {"member": "Ru(0001), with a quarter layer of O in hcp hollows (2×2)", "note": "3d5/2 of surface Ru bonded to 9 Ru, and to N of the species; its sort is unchecked against measurements", "r²SCAN": -0.27, "RPBE": -0.26, "PBEsol": -0.23}, {"member": "bare Mo(110)", "note": "3d5/2 of surface Mo bonded to 10 Mo, and to N of the species; its sort is unchecked against measurements", "r²SCAN": -0.05, "RPBE": -0.07, "PBEsol": -0.07}, {"member": "hydroxylated monoclinic HfO₂(-111), with 2.3 terminal OH and 2.3 bridging OH per nm²", "note": "4f7/2 of surface Hf bonded to 6 O, and to N of the species; its sort is unchecked against measurements", "r²SCAN": 0.37, "HSE06": 0.41, "PBEsol": 0.35}], "agreement": {"margin": 0.1, "all methods": {"on_each_member's_sign": {"agree": 3, "disagree": 0, "too_close_to_tell": 1}, "on_each_pair's_order": {"agree": 5, "disagree": 0, "too_close_to_tell": 1}}, "PBEsol against r²SCAN": {"on_each_member's_sign": {"agree": 3, "disagree": 0, "too_close_to_tell": 1}, "on_each_pair's_order": {"agree": 5, "disagree": 0, "too_close_to_tell": 1}, "mean_difference": 0.0, "mean_absolute_difference_as_percent_of_the_mean_size": 8.8, "mean_absolute_difference_in_changes_between_members_as_percent_of_their_mean_size": 9.6}, "RPBE against r²SCAN": {"on_each_member's_sign": {"agree": 2, "disagree": 0, "too_close_to_tell": 1}, "on_each_pair's_order": {"agree": 2, "disagree": 0, "too_close_to_tell": 1}, "mean_difference": -0.00333, "mean_absolute_difference_as_percent_of_the_mean_size": 5.6, "mean_absolute_difference_in_changes_between_members_as_percent_of_their_mean_size": 13.6}}}, {"quantity": "Si 2p3/2 binding energy from the clean face's vacuum level, in eV", "methods_and_checks": ["Plane-wave PAW DFT in VASP 6.6.1, as the difference of total energies with and without a core hole, corrected on a surface for the hole's periodic images. Each functional takes the same structure, which r²SCAN+rVV10 in our DFT code relaxed, mostly from a learned potential's proposal. Each element's binding energies are tied to one measured line, so the functionals' agreement on their size shows little, and it's their changes between members that test them. The runs have a frozen core, and on our test molecules r²SCAN's 2p shifts of Al, Si, P and S were on average 6 to 7% larger than all-electron PySCF's, by up to 0.6 eV, and some metals' were off by as large a share or more. A small shift whose initial- and final-state parts nearly cancel can be off by a larger one. A member with unlike atoms of an element gives the sort that its note names. Unless the quantity names an element, that atom can be of another element from one member to the next, as the one that binds comes first. Outside metals each face has its own zero, its vacuum level, so a change of binding energy between faces includes that of their potentials, and spectra wouldn't show it as it stands. Members can differ in their site and coverage, and their own records have the known errors."], "members": [{"member": "hydroxylated monoclinic HfO₂(-111), with 2.3 terminal OH and 2.3 bridging OH per nm²", "note": "2p3/2 of Si in SiH2(NMe2)2, bonded to 2 H and 2 N, and to O of the surface; its sort is unchecked against measurements", "r²SCAN": 106.16, "HSE06": 106.27, "PBEsol": 106.02}, {"member": "α-cristobalite SiO₂(101) with 4.9 single silanols per nm²", "note": "2p3/2 of Si in SiH2(NMe2)2 (which has no bond to the surface), bonded to 2 H and 2 N; its sort is unchecked against measurements", "r²SCAN": 106.83, "HSE06": 106.88, "PBEsol": 106.74}], "agreement": {"margin": 0.1, "all methods": {"on_each_member's_sign": {"agree": 2, "disagree": 0}, "on_each_pair's_order": {"agree": 1, "disagree": 0}}, "HSE06 against r²SCAN": {"on_each_member's_sign": {"agree": 2, "disagree": 0}, "on_each_pair's_order": {"agree": 1, "disagree": 0}, "mean_difference": 0.08, "mean_absolute_difference_as_percent_of_the_mean_size": 0.1, "mean_absolute_difference_in_changes_between_members_as_percent_of_their_mean_size": 9.0}, "PBEsol against r²SCAN": {"on_each_member's_sign": {"agree": 2, "disagree": 0}, "on_each_pair's_order": {"agree": 1, "disagree": 0}, "mean_difference": -0.115, "mean_absolute_difference_as_percent_of_the_mean_size": 0.1, "mean_absolute_difference_in_changes_between_members_as_percent_of_their_mean_size": 7.5}}}, {"quantity": "N 1s binding energy from the clean face's vacuum level, in eV", "methods_and_checks": ["Plane-wave PAW DFT in VASP 6.6.1, as the difference of total energies with and without a core hole, corrected on a surface for the hole's periodic images. Each functional takes the same structure, which r²SCAN+rVV10 in our DFT code relaxed, mostly from a learned potential's proposal. Each element's binding energies are tied to one measured line, so the functionals' agreement on their size shows little, and it's their changes between members that test them. The runs have a frozen core, and on our test molecules r²SCAN's 2p shifts of Al, Si, P and S were on average 6 to 7% larger than all-electron PySCF's, by up to 0.6 eV, and some metals' were off by as large a share or more. A small shift whose initial- and final-state parts nearly cancel can be off by a larger one. A member with unlike atoms of an element gives the sort that its note names. Unless the quantity names an element, that atom can be of another element from one member to the next, as the one that binds comes first. Outside metals each face has its own zero, its vacuum level, so a change of binding energy between faces includes that of their potentials, and spectra wouldn't show it as it stands. Members can differ in their site and coverage, and their own records have the known errors."], "members": [{"member": "hydroxylated monoclinic HfO₂(-111), with 2.3 terminal OH and 2.3 bridging OH per nm²", "note": "1s of N in SiH2(NMe2)2, bonded to 2 C and Si, and to Hf of the surface; its sort is unchecked against measurements", "r²SCAN": 403.8, "HSE06": 403.9, "PBEsol": 403.92}, {"member": "α-cristobalite SiO₂(101) with 4.9 single silanols per nm²", "note": "1s of N in SiH2(NMe2)2 (which has no bond to the surface), bonded to 2 C and Si; its sort is unchecked against measurements", "r²SCAN": 404.69, "HSE06": 404.72, "PBEsol": 404.82}], "agreement": {"margin": 0.1, "all methods": {"on_each_member's_sign": {"agree": 2, "disagree": 0}, "on_each_pair's_order": {"agree": 1, "disagree": 0}}, "HSE06 against r²SCAN": {"on_each_member's_sign": {"agree": 2, "disagree": 0}, "on_each_pair's_order": {"agree": 1, "disagree": 0}, "mean_difference": 0.065, "mean_absolute_difference_as_percent_of_the_mean_size": 0.0, "mean_absolute_difference_in_changes_between_members_as_percent_of_their_mean_size": 7.9}, "PBEsol against r²SCAN": {"on_each_member's_sign": {"agree": 2, "disagree": 0}, "on_each_pair's_order": {"agree": 1, "disagree": 0}, "mean_difference": 0.125, "mean_absolute_difference_as_percent_of_the_mean_size": 0.0, "mean_absolute_difference_in_changes_between_members_as_percent_of_their_mean_size": 1.1}}}, {"quantity": "C 1s binding energy from the clean face's vacuum level, in eV", "methods_and_checks": ["Plane-wave PAW DFT in VASP 6.6.1, as the difference of total energies with and without a core hole, corrected on a surface for the hole's periodic images. Each functional takes the same structure, which r²SCAN+rVV10 in our DFT code relaxed, mostly from a learned potential's proposal. Each element's binding energies are tied to one measured line, so the functionals' agreement on their size shows little, and it's their changes between members that test them. The runs have a frozen core, and on our test molecules r²SCAN's 2p shifts of Al, Si, P and S were on average 6 to 7% larger than all-electron PySCF's, by up to 0.6 eV, and some metals' were off by as large a share or more. A small shift whose initial- and final-state parts nearly cancel can be off by a larger one. A member with unlike atoms of an element gives the sort that its note names. Unless the quantity names an element, that atom can be of another element from one member to the next, as the one that binds comes first. Outside metals each face has its own zero, its vacuum level, so a change of binding energy between faces includes that of their potentials, and spectra wouldn't show it as it stands. Members can differ in their site and coverage, and their own records have the known errors."], "members": [{"member": "hydroxylated monoclinic HfO₂(-111), with 2.3 terminal OH and 2.3 bridging OH per nm²", "note": "1s of C in SiH2(NMe2)2, bonded to 3 H and N; its sort is unchecked against measurements", "r²SCAN": 290.46, "HSE06": 290.5, "PBEsol": 290.43}, {"member": "α-cristobalite SiO₂(101) with 4.9 single silanols per nm²", "note": "1s of C in SiH2(NMe2)2 (which has no bond to the surface), bonded to 3 H and N; its sort is unchecked against measurements", "r²SCAN": 291.65, "HSE06": 291.67, "PBEsol": 291.6}], "agreement": {"margin": 0.1, "all methods": {"on_each_member's_sign": {"agree": 2, "disagree": 0}, "on_each_pair's_order": {"agree": 1, "disagree": 0}}, "HSE06 against r²SCAN": {"on_each_member's_sign": {"agree": 2, "disagree": 0}, "on_each_pair's_order": {"agree": 1, "disagree": 0}, "mean_difference": 0.03, "mean_absolute_difference_as_percent_of_the_mean_size": 0.0, "mean_absolute_difference_in_changes_between_members_as_percent_of_their_mean_size": 1.7}, "PBEsol against r²SCAN": {"on_each_member's_sign": {"agree": 2, "disagree": 0}, "on_each_pair's_order": {"agree": 1, "disagree": 0}, "mean_difference": -0.04, "mean_absolute_difference_as_percent_of_the_mean_size": 0.0, "mean_absolute_difference_in_changes_between_members_as_percent_of_their_mean_size": 1.7}}}]}